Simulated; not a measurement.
{"series": "Binding of CN⁻, to give Cu(I) with n × cyanide, at a net charge of +1 − n", "what_changes": "the number of ligands, n", "about": "These values are gathered from the members' own records, and the series may have further members that aren't given here. A pair of members is compared in the methods that have both. The methods disagree on it if two put it in opposite orders, each by more than any stated margin, and it's otherwise too close to tell if one is within that margin. Signs are counted likewise. A percentage is null where the mean size is within the margin. Agreement between methods doesn't show that they're right.", "quantities": [{"quantity": "log₁₀ K of binding, with 12 outer waters", "methods_and_checks": ["Single points in def2-TZVPD and SMD water, with any CCSD(T) in a local approximation (DLPNO) and near its basis limit, on B3LYP-D4's structures and vibrations of the lowest forms that a learned potential proposed, at 25 °C. Any CCSD(T) has ωB97M-V's outer waters. All methods share their arrangements, which scatter by about 6 kJ/mol a solute, so small differences between members may be chance. Against 553 binding constants that were measured, or follow from measured constants, ωB97M-V's values with 12 outer waters were 2.5 powers of ten off on average (50% of their mean size), with a mean error of +1.8. The other methods' average misses were: PBE0-D3(BJ) 3.3, r²SCAN-D4 2.9, CCSD(T) 2.5 (on 131). Between like-charged cases that differ only in the ion or the ligand, the 2741 changes were off by 67% of their measured mean size, and 92% of the 1754 of a power of ten or more had the right sign. Within one oxidation state, the 2708 changes were off by 67% of their measured mean size, and 92% of the 1736 of a power of ten or more had the right sign. The check of ωB97M-V, whose marks were 2 powers of ten, 50% and 85%, was missed."], "members": [{"member": "n = 1", "note": "[Cu(H₂O)₄]⁺ + CN⁻ ⇌ [Cu(CN)(H₂O)₃] + H₂O.", "ωB97M-V": 13.2, "PBE0-D3(BJ)": 14.3, "r²SCAN-D4": 18.4, "CCSD(T)": 15.9}, {"member": "n = 2", "note": "[Cu(CN)(H₂O)₃] + CN⁻ ⇌ [Cu(CN)₂(H₂O)₂]⁻ + H₂O.", "ωB97M-V": 12.0, "PBE0-D3(BJ)": 13.2, "r²SCAN-D4": 13.4}, {"member": "n = 3", "note": "[Cu(CN)₂(H₂O)₂]⁻ + CN⁻ ⇌ [Cu(CN)₃]²⁻ + 2 H₂O.", "ωB97M-V": 4.4, "PBE0-D3(BJ)": 5.4, "r²SCAN-D4": 5.7}, {"member": "n = 4", "note": "[Cu(CN)₃]²⁻ + CN⁻ ⇌ [Cu(CN)₄]³⁻.", "ωB97M-V": 0.5, "PBE0-D3(BJ)": 0.3, "r²SCAN-D4": 2.4}], "agreement": {"margin": 0.5, "all methods": {"on_each_member's_sign": {"agree": 3, "disagree": 0, "too_close_to_tell": 1}, "on_each_pair's_order": {"agree": 6, "disagree": 0}}, "PBE0-D3(BJ) against ωB97M-V": {"on_each_member's_sign": {"agree": 3, "disagree": 0, "too_close_to_tell": 1}, "on_each_pair's_order": {"agree": 6, "disagree": 0}, "mean_difference": 0.775, "mean_absolute_difference_as_percent_of_the_mean_size": 11.6, "mean_absolute_difference_in_changes_between_members_as_percent_of_their_mean_size": 9.4}, "r²SCAN-D4 against ωB97M-V": {"on_each_member's_sign": {"agree": 3, "disagree": 0, "too_close_to_tell": 1}, "on_each_pair's_order": {"agree": 6, "disagree": 0}, "mean_difference": 2.45, "mean_absolute_difference_as_percent_of_the_mean_size": 32.6, "mean_absolute_difference_in_changes_between_members_as_percent_of_their_mean_size": 26.7}}}, {"quantity": "log₁₀ K of binding, with no outer waters", "methods_and_checks": ["Single points in def2-TZVPD and SMD water, with any CCSD(T) in a local approximation (DLPNO) and near its basis limit, on B3LYP-D4's structures and vibrations of the lowest forms that a learned potential proposed, at 25 °C. Each species' form was chosen by ωB97M-V, allowing for outer waters, and so needn't be its lowest without them, or in another method. Against 553 binding constants that were measured, or follow from measured constants, ωB97M-V's values with no outer waters were 9.3 powers of ten off on average (185% of their mean size), with a mean error of +9.3. The other methods' average misses were: PBE0-D3(BJ) 10.0, r²SCAN-D4 10.1, LC-ωPBE-D3(BJ) 10.4, CCSD(T) 9.1 (on 188). Between like-charged cases that differ only in the ion or the ligand, the 2741 changes were off by 121% of their measured mean size, and 93% of the 1754 of a power of ten or more had the right sign. Within one oxidation state, the 2708 changes were off by 120% of their measured mean size, and 93% of the 1736 of a power of ten or more had the right sign. The check of ωB97M-V, whose marks were 2 powers of ten, 50% and 85%, was missed."], "members": [{"member": "n = 1", "note": "[Cu(H₂O)₄]⁺ + CN⁻ ⇌ [Cu(CN)(H₂O)₃] + H₂O.", "ωB97M-V": 17.3, "PBE0-D3(BJ)": 19.6, "r²SCAN-D4": 23.2, "LC-ωPBE-D3(BJ)": 19.8, "CCSD(T)": 20.0}, {"member": "n = 2", "note": "[Cu(CN)(H₂O)₃] + CN⁻ ⇌ [Cu(CN)₂(H₂O)]⁻ + 2 H₂O.", "ωB97M-V": 15.3, "PBE0-D3(BJ)": 17.5, "r²SCAN-D4": 16.7, "LC-ωPBE-D3(BJ)": 17.6, "CCSD(T)": 18.1}, {"member": "n = 3", "note": "[Cu(CN)₂(H₂O)]⁻ + CN⁻ ⇌ [Cu(CN)₃]²⁻ + H₂O.", "ωB97M-V": 6.6, "PBE0-D3(BJ)": 8.0, "r²SCAN-D4": 9.4, "LC-ωPBE-D3(BJ)": 9.1, "CCSD(T)": 6.6}, {"member": "n = 4", "note": "[Cu(CN)₃]²⁻ + CN⁻ ⇌ [Cu(CN)₄]³⁻.", "ωB97M-V": 0.1, "PBE0-D3(BJ)": 0.9, "r²SCAN-D4": 3.0, "LC-ωPBE-D3(BJ)": 1.7}], "agreement": {"margin": 0.5, "all methods": {"on_each_member's_sign": {"agree": 3, "disagree": 0, "too_close_to_tell": 1}, "on_each_pair's_order": {"agree": 6, "disagree": 0}}, "PBE0-D3(BJ) against ωB97M-V": {"on_each_member's_sign": {"agree": 3, "disagree": 0, "too_close_to_tell": 1}, "on_each_pair's_order": {"agree": 6, "disagree": 0}, "mean_difference": 1.68, "mean_absolute_difference_as_percent_of_the_mean_size": 17.0, "mean_absolute_difference_in_changes_between_members_as_percent_of_their_mean_size": 8.8}, "r²SCAN-D4 against ωB97M-V": {"on_each_member's_sign": {"agree": 3, "disagree": 0, "too_close_to_tell": 1}, "on_each_pair's_order": {"agree": 6, "disagree": 0}, "mean_difference": 3.25, "mean_absolute_difference_as_percent_of_the_mean_size": 33.1, "mean_absolute_difference_in_changes_between_members_as_percent_of_their_mean_size": 22.6}, "LC-ωPBE-D3(BJ) against ωB97M-V": {"on_each_member's_sign": {"agree": 3, "disagree": 0, "too_close_to_tell": 1}, "on_each_pair's_order": {"agree": 6, "disagree": 0}, "mean_difference": 2.23, "mean_absolute_difference_as_percent_of_the_mean_size": 22.6, "mean_absolute_difference_in_changes_between_members_as_percent_of_their_mean_size": 4.8}, "CCSD(T) against ωB97M-V": {"on_each_member's_sign": {"agree": 3, "disagree": 0}, "on_each_pair's_order": {"agree": 3, "disagree": 0}, "mean_difference": 1.83, "mean_absolute_difference_as_percent_of_the_mean_size": 14.0, "mean_absolute_difference_in_changes_between_members_as_percent_of_their_mean_size": 26.2}}}, {"quantity": "the product's shortest bond from the centre to that ligand, in Å", "methods_and_checks": ["B3LYP-D4 in C-PCM water, with no outer waters. Each species' form was chosen by ωB97M-V, allowing for outer waters, and so needn't be its lowest without them, or in another method."], "members": [{"member": "n = 1", "note": "In [Cu(CN)(H₂O)₃].", "B3LYP-D4": 1.882}, {"member": "n = 2", "note": "In [Cu(CN)₂(H₂O)]⁻.", "B3LYP-D4": 1.908}, {"member": "n = 3", "note": "In [Cu(CN)₃]²⁻.", "B3LYP-D4": 1.971}, {"member": "n = 4", "note": "In [Cu(CN)₄]³⁻.", "B3LYP-D4": 2.03}]}]}